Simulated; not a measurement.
{"property": "binding energies and charge levels of a defect pair", "host": "wurtzite ZnO", "formula": "ZnO", "space_group": "P6_3mc", "defect": "Ga on a site of Zn next to Sn on a site of Zn", "symbol": "Ga_Zn–Sn_Zn", "method": "The defects' values and the gaps are calculated by DFT, and not measured. The main ones are the hybrid HSE06's, with PBE0's and r²SCAN's beside them where those were obtained. The program is the DFT code, a plane-wave PAW code, at 420 eV, with one mean-value k-point in each supercell. In every functional the cell is held at r²SCAN's lattice, and the host's sites and the distances between them are r²SCAN's. At each charge r²SCAN relaxed many starts in the small cell (sites, bonds made or broken, spins and random moves), and the best of those in the main cell. HSE06 then relaxed the best few at the charges that might be stable, with further starts where a carrier might settle on one atom. PBE0, whose gap is wider, relaxed HSE06's lowest states again. Charged cells have Kumagai and Oba's correction (Phys. Rev. B 89, 195205), by our own code, with the static permittivity. Band edges are the perfect crystal's in the same functional, a hybrid's from a coarse mesh plus r²SCAN's change to a fine one, and they aren't shifted to the measured gap. As a check of the size, r²SCAN's lowest structures were relaxed again in the large cell. There is no spin–orbit coupling, dispersion term or vibrational energy. Each run's spin is collinear and fixed. Open shells with no net spin were tried only on dangling bonds in a covalent crystal, or where some moments had turned over by themselves. Holes on separate anions were mostly tried only with parallel spins, so their net spin is undecided.", "known_error": "Against 60 measured levels of pairs, most of them in Si and none a deep one in an oxide, this method's HSE06 missed by 0.09 eV on average and by at most 0.42, so close levels or spins may be in the wrong order, and 14 of the 60 came out metastable or at or beyond a band's edge. Against 18 measured binding energies HSE06 missed by 0.21 eV on average and by at most 0.74, nearly always binding too strongly. Other functionals' values weren't checked against measurements. Levels in wide-gap oxides and nitrides are probably less sure, since they move with the share of exact exchange. The large cell moved about 95% of r²SCAN's levels and bindings by 0.09 eV or less, though it tends to move a layered host's further. Searching 61 defects again, with three times the random moves, found a lower state in HSE06 for 5 of them, by 0.2 to 0.5 eV, and at 7 of 183 stable charges.", "definitions": "The two parts are nearest neighbours of their kinds of site, and an interstitial lies beside its partner or on an atom beside it. A binding energy is the separate parts' energy less the pair's, so it's positive where they attract. At a fixed charge the parts share it in the cheapest way that their counted states allow, which may leave a hole (h⁺) or an electron (e⁻) to the crystal. At a given Fermi level each has its own stable charge, and electrons come and go at that level. A neutral defect is the lowest of its neutral state and its charged ones with their carriers given to the crystal, at the band's edge or self-trapped. Each charge has the lowest sites, shape and spin that were found for it, so a level may join states on unlike sites. Levels are thermodynamic. Stable charges, structures and unlabelled values are HSE06's. A level at or just beyond an edge is of a localised state, and may lie inside the real gap, above all where HSE06's is too narrow. Another functional's values are for the same charges, from its own valence band, and may lie outside its own gap. They're left out where no such state was obtained in it, or its lowest isn't counted. A state isn't counted if a carrier has over 30% of its weight spread on the far half of the atoms, so shallow, hydrogen-like levels are missing, and such a donor or acceptor shows as charged across the gap. Nor is one in which the host breaks down at an extreme charge, by joining its anions with more holes than the parts bring or by further atoms leaving their sites, though most that have a milder charge's shape do count, as do most pairs with v_O at +2. Such states weren't searched in full. A state's energy is its cell's less the perfect cell's, with its electrons exchanged at the valence band's top and no reservoir for its atoms. Its nearest atoms are in Å from its middle. An atom's moment is the spin in its share of the cell, which can be a neighbour's dangling bond's. A small v is a vacancy.", "notes_with_values_in_HSE06_unless_they_name_another_method": [], "band_gap_eV": {"HSE06": 2.53, "PBE0": 3.21, "r2SCAN": 1.24}, "binding_energies": {"at_fixed_charge": [{"reaction": "Ga_Zn(+1) + Sn_Zn(+2) → Ga_Zn–Sn_Zn(+3)", "binding_eV": {"HSE06": -0.81, "PBE0": -0.81, "r2SCAN": -0.82, "r2SCAN_in_the_large_cell": -0.88}}, {"reaction": "Ga_Zn(+1) + Sn_Zn(+1) + e⁻ → Ga_Zn–Sn_Zn(+1)", "binding_eV": {"HSE06": 0.0}}], "by_fermi_level_in_HSE06": [{"fermi_level": "the valence band's top", "reaction": "Ga_Zn(+1) + Sn_Zn(+2) → Ga_Zn–Sn_Zn(+3)", "binding_eV": {"HSE06": -0.81}}, {"fermi_level": "mid-gap", "reaction": "Ga_Zn(+1) + Sn_Zn(+2) → Ga_Zn–Sn_Zn(+3)", "binding_eV": {"HSE06": -0.81}}, {"fermi_level": "the conduction band's bottom", "reaction": "Ga_Zn(+1) + Sn_Zn(+1) + e⁻ → Ga_Zn–Sn_Zn(+1)", "binding_eV": {"HSE06": 0.0}}], "between_neutral_defects_in_HSE06": {"binding_eV": {"HSE06": 0.0}, "with_their_carriers_in_the_crystal": ["Ga_Zn–Sn_Zn(+1)", "Ga_Zn(+1)", "Sn_Zn(+1)"]}, "further_apart_in_r2SCAN": {"charge": 3, "about": "Some pairings beyond nearest neighbours, on the nearest pair's kinds of site, each relaxed once at its spin, with no search. A negative energy means that it's bound more strongly.", "pairings": [{"sites_apart_Å": 4.56, "energy_above_the_nearest_pair_eV": {"r2SCAN": -0.2}}, {"sites_apart_Å": 4.56, "energy_above_the_nearest_pair_eV": {"r2SCAN": -0.17}}, {"sites_apart_Å": 4.56, "energy_above_the_nearest_pair_eV": {"r2SCAN": -0.16}}, {"sites_apart_Å": 4.56, "energy_above_the_nearest_pair_eV": {"r2SCAN": -0.13}}]}}, "stable_charges_in_HSE06": [3, 1], "charge_transition_levels": [{"transition": "(+3/+1)", "above_valence_band_eV": {"HSE06": 2.02, "PBE0": 2.39, "r2SCAN": 1.02, "r2SCAN_in_the_large_cell": 0.97}, "below_conduction_band_in_HSE06_eV": 0.51}], "levels_of_metastable_charges_between": [{"transition": "(+3/+2)", "above_valence_band_eV": {"HSE06": 2.06, "r2SCAN": 1.0}, "below_conduction_band_in_HSE06_eV": 0.47}, {"transition": "(+2/+1)", "above_valence_band_eV": {"HSE06": 1.97, "r2SCAN": 1.04}, "below_conduction_band_in_HSE06_eV": 0.56}], "parts_alone": {"Ga_Zn": {"stable_charges_in_HSE06": [1], "charge_transition_levels": []}, "Sn_Zn": {"stable_charges_in_HSE06": [2, 1], "charge_transition_levels": [{"transition": "(+2/+1)", "above_valence_band_eV": {"HSE06": 2.31, "PBE0": 2.7, "r2SCAN": 1.24, "r2SCAN_in_the_large_cell": 1.18}, "below_conduction_band_in_HSE06_eV": 0.22}], "levels_at_or_just_beyond_an_edge_in_HSE06": [{"transition": "(+1/0)", "above_valence_band_eV": {"HSE06": 2.59, "PBE0": 2.96, "r2SCAN": 1.53, "r2SCAN_in_the_large_cell": 1.42}, "below_conduction_band_in_HSE06_eV": -0.06, "below_conduction_band_in_PBE0_eV": 0.25}]}}, "states": [{"method": "HSE06", "charge": 3, "stable_for_fermi_levels_eV": [0.0, 2.02], "net_spin_μB": 0, "structure": "One Sn lies on a 4-fold site of Zn, with 5 O at 1.97 to 2.16 Å. One Ga lies on a 4-fold site of Zn, with 4 O at 1.84 to 1.90 Å. Those two atoms are 3.35 Å apart. Of the host's other atoms, these have drawn apart: O–Zn from 1.98 to 3.18 Å.", "energy_eV": {"HSE06": -3178.855}, "of_which_Kumagai_Oba_correction_eV": 1.847, "nearest_atoms": ["Sn 1.67 -0.01 -0.16", "Ga -1.67 0.01 0.16", "O -3.13 -0.90 -0.47", "O -1.59 -0.01 2.01", "O -1.57 1.75 -0.46", "O -0.11 -0.93 -0.39", "O 3.35 -1.00 -0.42", "O 1.65 1.95 -0.42", "O 1.64 -0.02 1.88", "O 1.65 -0.03 -2.32"], "next_state_found": {"method": "HSE06", "higher_by_eV": {"HSE06": 0.19}, "net_spin_μB": 0, "structure": "One Ga lies on a 4-fold site of Zn, with 4 O at 1.83 to 1.93 Å. One Sn lies on a 4-fold site of Zn, with 4 O at 1.95 to 1.99 Å. Those two atoms are 3.32 Å apart."}}, {"method": "HSE06", "charge": 2, "stable_for_fermi_levels_eV": null, "net_spin_μB": 1, "structure": "One Ga lies on a 4-fold site of Zn, with 4 O at 1.84 to 1.90 Å. One Sn lies on a 4-fold site of Zn, with 4 O at 2.01 to 2.08 Å. Those two atoms are 3.32 Å apart. Its largest moments, in μB, are 0.21 on Sn, 0.10 on O and 0.10 on O.", "energy_eV": {"HSE06": -3176.792}, "of_which_Kumagai_Oba_correction_eV": 0.992}, {"method": "HSE06", "charge": 1, "stable_for_fermi_levels_eV": [2.02, 2.53], "net_spin_μB": 0, "structure": "One Sn lies on a 4-fold site of Zn, with 4 O at 2.10 to 2.58 Å. One Ga lies on a 4-fold site of Zn, with 4 O at 1.83 to 1.87 Å. Those two atoms are 3.34 Å apart.", "energy_eV": {"HSE06": -3174.82}, "of_which_Kumagai_Oba_correction_eV": 0.318, "nearest_atoms": ["Sn 0.87 -0.51 -1.33", "Ga -0.87 0.51 1.33", "O 0.71 -0.40 1.24", "O -0.94 0.55 3.19", "O -2.33 -0.39 0.58", "O -0.82 2.22 0.59", "O 2.48 0.51 -2.20", "O 0.81 -2.41 -2.22", "O -0.80 0.47 -2.14"]}], "search": {"charges_tried": [-1, 0, 1, 2, 3], "r2SCAN_relaxations_in_the_small_cell": 313, "r2SCAN_relaxations_in_the_main_cell": 20, "HSE06_relaxations": 6}, "host_crystal": {"lattice": "relaxed in r²SCAN", "primitive_cell_Å": ["3.2351 0.0000 0.0000", "-1.6176 2.8017 0.0000", "0.0000 0.0000 5.2112"], "atoms_Å": ["Zn 0.0000 1.8678 5.2096", "Zn 1.6176 0.9339 2.6040", "O 0.0000 1.8678 1.9767", "O 1.6176 0.9339 4.5823"], "static_permittivity_in_r2SCAN_xx_yy_zz": [8.8, 8.8, 9.7], "supercells": {"small": {"atoms": 72, "nearest_image_Å": 10}, "main": {"atoms": 140, "nearest_image_Å": 12.4, "matrix": [[2, 4, -1], [1, -3, -1], [-4, -3, -1]], "k_point": [0.23, -0.23, 0.25]}, "large": {"atoms": 280, "nearest_image_Å": 16}}}, "run_times": ["search of many r²SCAN relaxations, four at a time, in the small cell, 9 runs (72 atoms): 346 to 1,410 s each on 16 vCPUs (AMD EPYC).", "r²SCAN relaxation, in the main cell, 25 runs: 40 to 150 s each on 8 vCPUs (AMD EPYC, Intel Xeon).", "HSE06 band edges, in the primitive cell (4 atoms): 8 s on 32 vCPUs (AMD EPYC).", "r²SCAN band edges, in the primitive cell, 2 runs (4 atoms): 5 to 10 s each on 32 vCPUs (AMD EPYC).", "HSE06 relaxation, in the main cell, 7 runs: 5 to 10 s each on one H100.", "r²SCAN relaxation, in the large cell: 57 s on 32 vCPUs (AMD EPYC).", "r²SCAN relaxation, in the large cell, 2 runs: 6 s each on one H100.", "PBE0 relaxation, in the main cell, 3 runs: 5 to 6 s each on one H100.", "PBE0 band edges, in the primitive cell (4 atoms): 7 s on 32 vCPUs (AMD EPYC)."]}